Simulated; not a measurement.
{"formula": "La2Rh2Si", "space_group": "C2/c", "property": "band gap", "method": {"name": "HSE06, without phonons or spin–orbit coupling", "program": "dft", "known_error": "In our tests HSE06 closed several narrow gaps, of up to 0.3 eV, and an optical one of 0.75 eV. A zero can also be false where the real crystal has a lower symmetry."}, "structure": {"cell": {"a": 9.966, "b": 5.774, "c": 7.772, "beta": 105.74}, "sites": [["La", "8f", 0.1508, 0.1418, 0.1508], ["Rh", "8f", 0.1226, 0.365, 0.5106], ["Si", "4e", 0, 0.6142, 0.25]], "relaxed_in": "r²SCAN", "starting_structure": "a calculated one from the Alexandria database"}, "values": {"band_gap_eV": 0.0}, "ground_state": {"method": "r²SCAN", "program": "dft", "energy_above_hull_meV_per_atom": 52, "band_gap_eV": 0.0, "magnetic_order": "none"}, "run_times": {"this_property": ["HSE06 single point with band energies (10 atoms, 75 k-points, bands at 14 k-points): 39 s on 16 vCPUs (AMD EPYC)."]}}